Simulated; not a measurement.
{"formula": "Hf2Pd2AlSb", "space_group": "I-42d", "property": "point defect", "of": {"defect": "As on Sb's site"}, "method": {"name": "r²SCAN supercell at one k-point, searched from several starting structures in PBEsol, corrected for its size, and set against HSE06's band edges", "program": "VASP 6.6.1, with our DFT code for the band edges and the permittivity, and pydefect 0.10.1 for the correction"}, "notes": ["Charges from +2 to −2 were calculated, in a supercell of 60 atoms whose images lie 11.7 Å apart. There, at one mean-value k-point, away from Γ, VASP relaxed 15 defect structures with PBEsol, and then, with r²SCAN, the best at each charge that the defect held. A relaxation stops, often at its first step in the second functional, once it is predicted to gain under 4 meV more in the first or 8 meV in the second, and that gain is counted. One that runs out of steps may have up to 50 meV left. The size correction (after Kumagai and Oba) uses a static permittivity of 22 to 23 by axis.", "An electron that might trap itself beside it wasn't sought. Only the nearest neighbours are listed, so longer bonds may be left out.", "The remaining notes are on the crystal's structure and ground state.", "In an intermetallic compound, boride, carbide or silicide of a transition metal, the gap in r²SCAN can be too wide as well as too narrow."], "structure": {"cell": {"a": 6.245, "c": 12.492}, "sites": [["Hf", "8c", 0, 0, 0.2449], ["Pd", "8d", 0.2425, 0.25, 0.125], ["Al", "4a", 0, 0, 0], ["Sb", "4b", 0, 0, 0.5]], "relaxed_in": "r²SCAN", "starting_structure": "a calculated one from the Open Quantum Materials Database"}, "values": {"host_band_gap_eV": 0.69, "stable_charges": [0], "transition_levels": [], "formation_energy_with_fermi_level_at_valence_band_top_eV": {"0": 1.14}, "formation_energy_with_fermi_level_in_mid_gap_eV": 1.14, "growth_for_these_energies": {"favours_the_defect": "most", "chemical_potentials_from_elements_at_0_K_eV": {"As": -1.95, "Sb": -0.8}, "in_equilibrium_with": ["solid Pd₂HfAl from the Materials Project", "solid Hf₂SbAs (structure by analogy)"]}}, "ground_state": {"method": "r²SCAN", "program": "our DFT code", "energy_above_hull_meV_per_atom": 0, "magnetic_order": "none"}, "notes_on_the_results": {"notes": ["Aligned by the mean electrostatic potential, HSE06's valence-band top lies 0.12 eV below r²SCAN's, and its conduction-band bottom 0.02 eV below r²SCAN's, whose gap is 0.59 eV with the supercell's settings. These values leave out spin–orbit coupling, which narrows the ground state's gap by 0.02 eV. Unless it is said below, a deep level stays put while those edges move, so its depth changes by that edge's shift.", "The defect is neutral at every Fermi level, with no level in the gap.", "At a charge of 0, it has 4 Pd at 2.69 Å and 6 Hf at 3.08 to 3.16 Å, where Sb had 4 Pd at 2.73 Å and 6 Hf at 3.12 to 3.19 Å."], "on_the_method": {"known_error": "This sort of defect wasn't checked systematically, but donors' levels deeper than 0.1 eV were 0.4 eV from measured ones on average, and anion vacancies' 0.6 eV; formation energies were 0.5 eV off for Schottky and Frenkel pairs, nearly all in halides, and a like calculation of neutral oxygen vacancies was 0.8 eV off."}}, "run_times": {"this_property": ["Our DFT code, r²SCAN single point (12 atoms, 36 k-points): 18 s on 4 vCPUs (Intel Xeon).", "Our DFT code, HSE06 single point with band energies (12 atoms, 75 k-points, bands at 5 k-points): 4.8 min on 16 vCPUs (Intel Xeon).", "Our DFT code, r²SCAN single point with band energies (12 atoms, 75 k-points, bands at 4 k-points): 27 s on 4 vCPUs (Intel Xeon).", "Our DFT code, r²SCAN DFPT Γ-point phonons, permittivity and Born charges with their ground state (12 atoms, 147 k-points, further k-points of its own for the field's response): 4.9 min on 16 vCPUs (Intel Xeon).", "pydefect, finite-size charge corrections, 12 runs: 2 to 3 s each on 4 vCPUs (Intel Xeon), summing to 27 s.", "Its runs, timed or not, include those on the perfect crystal, and any on an element, but not those behind its hull of competing phases."]}}